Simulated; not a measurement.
{"what": "The least recoil energy that knocks Br off a surface, as in sputtering and in the ion step of plasma atomic layer etching", "surface": "bare Cu(110), then modified (added Br: 4 in the cell, or 5.6 per nm²)", "kick": "It's given to the Br atom, along the outward normal.", "series": "Other records change the material, its ending, the modifier, its coverage, the kicked atoms or the angle.", "method": "Born–Oppenheimer molecular dynamics in plane-wave PAW DFT, with r²SCAN in VASP, a cutoff of 400 eV and no dipole correction. It has a shifted 2×2 mesh, Gaussian smearing of 0.2 eV, whose free energy it follows, and the PAW files Br and Cu.", "search": "The kicked atoms are given one common velocity, and the rest start still, at 0 K. Velocity Verlet moves them on VASP's forces, with no thermostat and a time step that keeps each move under about 0.1 Å. As bonds stretch, the electrons are solved again from spin-polarised starts, and a lower state is taken. A trial near the threshold then goes back to about where that state became the lower. The energy that it still gains is added to the outward motion of the kicked atoms and their ligands. A trial ends once the leading atom has turned back, or has come clear, with whatever it carries, by 2.5 Å more than the covalent radii's sum and at least 4 Å, or by 0.8 Å less once it's over the whole slab and pulled by under 0.2 eV/Å. One that does neither in 1.6 ps or 700 steps, or that nears the slab's next image, counts as not leaving. One that is clear counts as leaving if it has energy to spare. That is its kinetic energy along the normal, less the binding that remains and the numerical drift of the total energy, of which a hot molecule, or one with atoms that weren't kicked, is charged only its rise's share. The binding comes from the slab and the fragment calculated apart, each neutral and as it stands. Kicks are tried until one that takes it off and one that doesn't lie within 6%. That assumes that a stronger kick never does less, which can fail where the atom runs into others or can take them with it. Where that seemed likely, a weaker kick was tried too.", "limits": "This is one site and one direction, and counts only the first flight. What leaves is taken to be neutral, and the electrons stay in their lowest state that was found. Their total spin is free to change, which a real flight may be too quick for, and would then cost more. There are no vibrations, which would spread the threshold, and no spin–orbit coupling, which would lower it for a heavy open-shell atom. It isn't the ion energy at which sputtering begins, since an ion passes on only part of its energy, and that has to be turned outwards.", "check_against_measurements": "Three thresholds in r²SCAN were checked against electron-beam damage. A threshold's largest part is the energy to free an atom, which was checked by 24 elements' cohesive energies, without zero-point or spin–orbit terms. In r²SCAN those are a mean of 0.36 eV (6%) off, and the differences between elements 0.51 eV (25%), of which 94% have the right sign. The three thresholds meet the marks that were set beforehand, but those differences miss theirs, of 20%, so a comparison between elemental solids is rough. Its bonds to other elements weren't checked.", "slab": "Cu₆₄Br₄, over 72 Å². The slab was cut from the bulk crystal, with 8 atomic layers. The lowest 3 are held at the bulk's places. The modified layer is the lowest, in r²SCAN+rVV10 in our DFT code, of those that learned potentials proposed after 9,708 trial structures. A plasma leaves a layer that is less ordered, and often thicker. Its lattice is r²SCAN+rVV10's, from our DFT code. Its free atoms were relaxed in r²SCAN in VASP, to a largest force of 0.01 eV/Å.", "threshold_in_r²SCAN": {"eV": 3.84, "between_eV": [3.781, 3.989], "found": "where the spare energy vanishes, by interpolation", "the_Br_leaves_just_above_it_as": "Br", "ratio_to_the_frozen_removal_energy": 1.14}, "the_kicked_atoms": {"about": "In r²SCAN, before the kick. Bonds are judged by distance, up to 1.25 times the covalent radii's sum, but none is counted between a compound's cations, and only one for an H on a non-metal. Bader's charges scatter by about 0.1 e between like atoms.", "kicked_mass_Da": 79.9, "depth_of_the_Br_under_the_highest_atom_Å": 0.0, "bonds_to_the_rest_Å": {"Br–Cu": [2.36, 2.36]}, "Bader_charges_e": {"the_kicked_Br": -0.42, "mean_of_the_atoms_that_hold_it": {"Cu": 0.18}}}, "frozen_removal_energy": {"about": "The energy to take the kicked atoms far away with every atom frozen, theirs and the slab's, as single points on the r²SCAN structure. The slab and the free atoms are each neutral, and each the lowest that a few starting spins led to. The other methods start from r²SCAN's electronic states, and only rVV10 has long-range dispersion. Nothing relaxes, so it's more than a desorption energy.", "eV": {"r²SCAN": 3.37, "r²SCAN+rVV10": 3.57, "PBEsol": 3.48, "RPBE": 2.7}, "the_methods": "agree that it costs energy", "spread_eV": 0.87, "spread_%_of_r²SCAN's": 25.9, "moments_in_r²SCAN_μB": {"free Br": 1, "the slab that is left": 0.01}}, "trials_in_r²SCAN": [{"kick_eV": 3.781, "outcome": "Br comes clear, but would fall back", "after_fs": 165, "steps_calculated": 36, "highest_rise_Å": 2.86, "binding_that_remains_eV": 0.41, "spare_eV": -0.07, "gained_by_changes_of_spin_state_eV": 0.03, "drift_of_the_total_energy_%_of_the_kick": 3.4}, {"kick_eV": 3.989, "outcome": "Br leaves", "after_fs": 142, "steps_calculated": 33, "highest_rise_Å": 2.78, "kinetic_energy_along_the_normal_eV": 0.72, "binding_that_remains_eV": 0.44, "spare_eV": 0.18, "gained_by_changes_of_spin_state_eV": 0.01, "drift_of_the_total_energy_%_of_the_kick": 2.6}, {"kick_eV": 5.014, "outcome": "Br leaves", "after_fs": 111, "steps_calculated": 33, "highest_rise_Å": 2.86, "kinetic_energy_along_the_normal_eV": 1.78, "binding_that_remains_eV": 0.4, "spare_eV": 1.31, "gained_by_changes_of_spin_state_eV": 0.03, "drift_of_the_total_energy_%_of_the_kick": 1.4}], "the_slowest_flight_that_left": {"about": "In r²SCAN, after the kick of 3.989 eV. The rise, the kinetic energy and the pull are along the normal, for the centre of mass of the kicked atoms with any ligands that hung on them, less any that have broken away. Their moment is that within the PAW spheres, which hold only part of it.", "columns": ["fs", "rise_Å", "kinetic_energy_eV", "the_cell's_potential_energy_eV", "pull_back_eV_per_Å", "moment_μB"], "rows": [[17.16, 0.51, 3.31, 0.67, 1.97, 0.0], [37.75, 1.05, 2.28, 1.64, 1.8, 0.0], [62.96, 1.58, 1.48, 2.42, 1.22, 0.0], [88.48, 2.02, 1.06, 2.88, 0.73, 0.25], [123.79, 2.54, 0.78, 3.16, 0.34, 0.37]], "hardest_pull_eV_per_Å": 2.03, "at_a_rise_of_Å": 0.6, "as_Br_comes_clear": {"angle_from_the_normal_deg": 0, "kinetic_energy_of_its_sideways_motion_eV": 0.0, "kinetic_energy_of_the_slab_eV": 0.15, "largest_move_of_an_atom_of_the_slab_Å": 0.25}}, "least_energy_of_a_particle_that_could_give_the_kick": {"about": "By the kinematics of one elastic head-on collision, from the r²SCAN threshold. They hold only for one direct hit from behind the atom, as by an electron that has crossed a thin foil, and aren't thresholds for a plasma's ions.", "an_ion_eV": {"He": 21.1, "Ne": 5.96, "Ar": 4.32, "Kr": 3.84, "Xe": 4.08}, "an_electron_keV": 125.0}, "tests_of_the_method": {"The frozen removal energy in r²SCAN on a Γ-centred 3×5 mesh": {"eV": 3.42, "difference_eV": 0.05, "difference_%": 1.5}}, "structure": {"about": "In Å, with atoms counted from 0.", "cell": [[10.07, 0.0, 0.0], [0.0, 7.121, 0.0], [0.0, 0.0, 24.7]], "symbols": ["Cu", "Cu", "Cu", "Cu", "Cu", "Cu", "Cu", "Cu", "Cu", "Cu", "Cu", "Cu", "Cu", "Cu", "Cu", "Cu", "Cu", "Cu", "Cu", "Cu", "Cu", "Cu", "Cu", "Cu", "Cu", "Cu", "Cu", "Cu", "Cu", "Cu", "Cu", "Cu", "Cu", "Cu", "Cu", "Cu", "Cu", "Cu", "Cu", "Cu", "Cu", "Cu", "Cu", "Cu", "Cu", "Cu", "Cu", "Cu", "Cu", "Cu", "Cu", "Cu", "Cu", "Cu", "Cu", "Cu", "Cu", "Cu", "Cu", "Cu", "Cu", "Cu", "Cu", "Cu", "Br", "Br", "Br", "Br"], "positions": [[1.259, 1.78, 2.0], [1.259, 5.34, 2.0], [3.776, 1.78, 2.0], [3.776, 5.34, 2.0], [6.294, 1.78, 2.0], [6.294, 5.34, 2.0], [8.811, 1.78, 2.0], [8.811, 5.34, 2.0], [2.518, 3.56, 3.259], [2.518, 0.0, 3.259], [5.035, 3.56, 3.259], [5.035, 0.0, 3.259], [7.552, 3.56, 3.259], [7.552, 0.0, 3.259], [0.0, 3.56, 3.259], [0.0, 0.0, 3.259], [3.776, 5.34, 4.518], [3.776, 1.78, 4.518], [6.294, 5.34, 4.518], [6.294, 1.78, 4.518], [8.811, 5.34, 4.518], [8.811, 1.78, 4.518], [1.259, 5.34, 4.518], [1.259, 1.78, 4.518], [5.041, 0.0, 5.811], [5.029, 3.56, 5.811], [7.546, 0.0, 5.811], [7.558, 3.56, 5.811], [0.005, 0.0, 5.811], [-0.006, 3.56, 5.811], [2.511, 0.0, 5.811], [2.523, 3.56, 5.811], [6.293, 1.787, 7.076], [6.293, 5.334, 7.076], [8.811, 1.774, 7.076], [8.811, 5.347, 7.076], [1.258, 1.787, 7.076], [1.258, 5.334, 7.076], [3.776, 1.773, 7.076], [3.776, 5.347, 7.076], [7.551, 3.56, 8.384], [7.552, 0.0, 8.383], [-0.001, 3.56, 8.384], [-0.001, 0.0, 8.384], [2.516, 3.56, 8.384], [2.517, 0.0, 8.383], [5.034, 3.56, 8.384], [5.034, 0.0, 8.384], [8.81, 5.322, 9.627], [8.81, 1.799, 9.628], [1.257, 5.359, 9.627], [1.257, 1.762, 9.628], [3.775, 5.322, 9.627], [3.775, 1.799, 9.627], [6.292, 5.359, 9.627], [6.292, 1.762, 9.628], [0.01, 0.0, 10.888], [-0.014, 3.561, 10.889], [2.503, 0.0, 10.887], [2.528, 3.56, 10.888], [5.045, 0.0, 10.888], [5.021, 3.56, 10.888], [7.538, 0.0, 10.887], [7.562, 3.561, 10.888], [6.291, 3.566, 12.876], [-1.262, 0.005, 12.874], [3.773, 0.003, 12.875], [1.257, 3.566, 12.876]], "held_atoms": [0, 1, 2, 3, 4, 5, 6, 7, 8, 9, 10, 11, 12, 13, 14, 15, 16, 17, 18, 19, 20, 21, 22, 23], "kicked_atoms": [64], "direction_of_the_kick": [0, 0, 1], "moves_of_over_0.2_Å_by_the_end_of_the_trial_at_3.989_eV": {"Cu 54": [0.0, -0.08, 0.19], "Cu 55": [0.0, 0.08, 0.19], "Cu 61": [0.0, 0.0, 0.25], "Cu 63": [0.0, 0.0, 0.25], "Br 64": [0.0, 0.0, 2.78]}}, "run_times": ["r²SCAN relaxation in VASP (68 atoms): 2,954 s on 32 vCPUs (Intel Xeon).", "single point in VASP (r²SCAN), 7 runs (67 to 68 atoms): 627 to 1,195 s each on 32 vCPUs (AMD EPYC).", "single points of a free atom or molecule in VASP, in several spin states (r²SCAN) (1 atoms): 54 s on 16 vCPUs (AMD EPYC).", "a leg of a r²SCAN trajectory in VASP, 6 runs (68 atoms): 3,564 to 6,075 s each on 32 vCPUs (AMD EPYC).", "single points in VASP (r²SCAN, r²SCAN+rVV10, PBEsol, RPBE), 2 runs (67 to 68 atoms): 497 to 520 s each on 32 vCPUs (AMD EPYC).", "single points of a free atom or molecule in VASP, in several spin states (r²SCAN, r²SCAN+rVV10, PBEsol, RPBE) (1 atoms): 83 s on 16 vCPUs (AMD EPYC).", "r²SCAN single point in VASP, with Bader's charges by critic2 (68 atoms): 296 s on 32 vCPUs (AMD EPYC)."]}